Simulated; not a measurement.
{"material": "amorphous SnO₂", "defect": "interstitial Ag", "method": "These results are calculated by density functional theory, in the hybrid HSE06 unless a key names another functional. The film is modelled by 6 periodic cells, with no surface, which were chosen from 8 for a low energy and a wide gap. First the learned potential PET-MAD-S 1.6 quenched them from the melt at about 60 K/ps, with springs to keep hot anions from pairing. r²SCAN then aged each by keeping whichever of over 100 local disturbances lowered it, and r²SCAN+rVV10 relaxed it to zero stress. Plain r²SCAN then relaxed its atoms once more. Each site is a random hollow of a cell. The film only relaxes about the defect, and isn't melted or annealed with it, so an impurity that was there during growth may be bonded otherwise. The search can move the defect by a bond or more, and to another place at each charge. Our plane-wave PAW DFT code relaxed each charge at fixed volume and spin, first in r²SCAN (500 eV) from distorted starts and from the neighbouring charges' structures, and then in HSE06 (450 eV) from the best of those, at the k-point (¼, ¼, ¼), with Γ too for the band edges. Spin–orbit coupling and zero-point motion are left out. Charged cells have Kumagai and Oba's correction, and vertical levels that of Gake et al., both in our own code, with the film's dielectric constants from perturbation theory in r²SCAN, at Γ in one to three of its cells.", "known_error": "In our tests, mostly on vacancies, H and main-group guests in oxides and nitrides, a site's thermodynamic level in HSE06 moved by 0.05 eV in VASP at the same structures (root mean square), by 0.2 in a cell four times as large, and by 0.2 with 60% more starts, which moved a mean of six sites by 0.1. Most hardly moved, and a few by 1 eV or more. Those starts moved HSE06's vertical levels by 0.4 eV, and formation energies in both HSE06 and r²SCAN by 0.2, apart from two sites in Si₃N₄. Where we compared them, HSE06's gaps of such cells lay from about 1.5 eV under measured ones (SiO₂ and AlN) to about 1 over (Nb₂O₅), so whether a level near an edge is in a real film's gap isn't settled.", "check_against_measurements": "In HSE06, eleven vertical levels in amorphous oxides were 0.9 eV from measured absorption, photoemission and detrapping energies (root mean square), which misses our bar of 0.6, though an absorption also has the attraction that these leave out. The error in a change was 1.2 eV, against 2.1 for predicting none. HSE06's thermodynamic levels in two silicate glasses failed against redox potentials in melts: under 80% of pairs were in order, and changes were worse than predicting none. A melt compensates each charge and these cells don't, and the errors follow the defect's charge, by about 1 eV for each unit.", "definitions": "A level is the Fermi level at which two relaxed charges are equal in energy, whatever barrier lies between them. A vertical level keeps the atoms of its first charge, and has no attraction between electron and hole. Each method's edges are its own highest filled and lowest empty levels of the same cell with nothing added. They can be tail states, and they and the film's own traps can lie on the miscoordinated atoms that a fast quench leaves. U is the level at which a charge gains an electron less that at which it loses one. It is given only at sites where every carrier is on or beside the defect, and the spin on the Ag changes in both steps with no bond between anions made or broken, so its mean needn't be the difference of the mean levels. A carrier counts as spread if under about half of it lies in a sphere of 15 atoms' volume. So small a cell can't hold a shallow, hydrogen-like state. A state with no unpaired electron is spin-restricted. Each method has its own state of each charge, which is the lowest that it found, except that one with a spread carrier has to be 0.7 eV lower to count, and one with a carrier trapped elsewhere 0.5 eV. Charges that weren't tried can be lower, as the film itself can trap further carriers. A bond is any contact within 0.45 Å of the covalent radii's sum that no third atom bridges at over 80°. Formation energies have the Fermi level at the method's own valence edge, and exchange atoms with fcc Ag. They leave out what the glass itself gained, where undoing the defect shows a gain. If the Ag held all the change, its formal valence would be the charge. An atom's spin or share is that in its Voronoi cell.", "charges_tried": ["+3", "+2", "+1", "0", "−1"], "site": "2 of 6", "place_angstrom": [4.05, -0.3, 8.13], "the_host_cells_atoms_by_number_of_bonds_in_r2scan": {"O": {"2": 4, "3": 56, "4": 10}, "Sn": {"5": 3, "6": 23, "7": 9}}, "structure_before_relaxing_made_from_the_r2scan_host": {"lattice_angstrom": [[10.684, 0.079, 0.091], [0.08, 10.885, -0.534], [0.09, -0.547, 10.943]], "positions_angstrom": {"O1": [8.54, 5.95, 9.54], "O2": [9.64, 9.65, 10.54], "O3": [2.0, 9.59, 6.61], "O4": [3.53, 5.63, 8.74], "O5": [5.87, 1.41, 10.62], "O6": [6.85, 0.11, 1.26], "O7": [3.87, 0.98, 1.04], "O8": [8.91, 6.04, 1.43], "O9": [4.25, 3.49, 10.02], "O10": [4.95, 7.93, 4.09], "O11": [1.84, 1.67, 6.07], "O12": [7.99, 8.51, 0.15], "O13": [8.83, 10.23, 6.67], "O14": [2.06, 0.23, 3.37], "O15": [10.3, 2.63, 3.07], "O16": [9.16, 7.64, 7.23], "O17": [1.13, 5.46, -0.35], "O18": [10.37, 3.08, 8.44], "O19": [6.33, 6.54, 7.89], "O20": [7.32, 1.77, 6.34], "O21": [7.61, 7.57, 5.33], "O22": [5.47, 6.43, 10.62], "O23": [8.42, 0.75, 9.79], "O24": [5.09, 8.65, 7.17], "O25": [8.56, 5.65, 3.9], "O26": [0.25, 7.4, 5.25], "O27": [2.28, 2.73, 3.47], "O28": [2.45, 8.67, 4.12], "O29": [8.01, 2.98, 4.08], "O30": [2.71, 10.86, 9.08], "O31": [10.23, 0.19, 2.75], "O32": [5.16, 9.18, 9.87], "O33": [7.83, -0.03, 3.62], "O34": [2.99, 7.88, 9.74], "O35": [8.17, 4.74, 6.55], "O36": [3.17, 7.04, 6.53], "O37": [9.96, 8.47, 2.33], "O38": [4.56, 3.54, 1.83], "O39": [2.04, 3.08, 0.85], "O40": [3.33, 5.92, 1.43], "O41": [6.21, 5.95, 1.94], "O42": [7.56, 8.81, 8.74], "O43": [4.84, 2.38, 5.44], "O44": [2.49, 4.12, 6.51], "O45": [5.7, 3.92, 7.39], "O46": [1.6, 10.46, 0.39], "O47": [0.34, 8.66, 8.39], "O48": [0.48, 5.07, 2.32], "O49": [5.03, 0.73, 3.43], "O50": [10.56, 10.27, 4.71], "O51": [9.55, 3.29, 11.33], "O52": [2.69, 5.81, 3.93], "O53": [1.7, 7.96, 1.78], "O54": [6.39, -0.06, 8.2], "O55": [0.21, 0.35, 8.24], "O56": [5.79, 5.1, 4.61], "O57": [9.85, 1.99, 6.09], "O58": [2.15, 2.53, 8.98], "O59": [0.2, 1.68, 0.08], "O60": [10.86, 7.25, 10.48], "O61": [7.4, 2.97, 1.64], "O62": [6.3, 10.06, 5.16], "O63": [7.15, 8.34, 2.58], "O64": [0.75, 5.83, 7.62], "O65": [4.14, 1.62, 8.04], "O66": [10.81, 4.8, 5.43], "O67": [3.81, -0.05, 5.98], "O68": [7.86, 2.95, 8.66], "O69": [4.33, 9.07, 1.82], "O70": [6.73, 4.84, -0.43], "Sn71": [3.39, 7.47, 2.79], "Sn72": [6.72, -0.47, 10.16], "Sn73": [9.26, 6.26, 5.73], "Sn74": [3.28, 1.38, 4.55], "Sn75": [2.43, 4.4, 2.45], "Sn76": [11.27, 3.11, 10.31], "Sn77": [6.7, 6.65, 3.78], "Sn78": [5.98, 9.79, 3.19], "Sn79": [-0.05, 9.17, 6.4], "Sn80": [3.5, 9.87, 0.16], "Sn81": [9.11, 4.2, 2.53], "Sn82": [7.84, 2.51, 10.61], "Sn83": [1.68, 6.39, 9.24], "Sn84": [3.55, 2.18, -0.57], "Sn85": [7.34, 6.72, 0.41], "Sn86": [6.68, 3.61, 5.5], "Sn87": [8.7, 9.86, 1.45], "Sn88": [0.61, 3.25, 6.6], "Sn89": [1.08, 1.45, 1.98], "Sn90": [4.81, 7.34, 8.83], "Sn91": [10.78, 6.82, 1.3], "Sn92": [2.24, 0.61, 7.71], "Sn93": [4.94, 5.12, 0.56], "Sn94": [7.27, 4.88, 8.37], "Sn95": [0.85, 9.46, 3.05], "Sn96": [3.68, 8.76, 5.74], "Sn97": [0.62, 10.27, 9.58], "Sn98": [3.81, 3.76, 8.0], "Sn99": [8.89, 1.33, 7.81], "Sn100": [5.7, 1.81, 1.82], "Sn101": [1.74, 5.98, 5.78], "Sn102": [5.56, 0.88, 6.69], "Sn103": [9.27, 7.87, 9.33], "Sn104": [7.16, 8.94, 6.75], "Sn105": [9.19, 1.29, 4.32], "Ag106": [4.05, -0.3, 8.13]}}, "gap_in_hse06_ev": 2.18, "gap_in_r2scan_ev": 1.09, "levels": [{"charges": "+3/+2", "above_valence_edge_in_hse06_ev": 1.08, "below_conduction_edge_in_hse06_ev": 1.1, "above_valence_edge_in_r2scan_ev": 0.46}, {"charges": "+2/+1", "above_valence_edge_in_hse06_ev": 1.28, "below_conduction_edge_in_hse06_ev": 0.9, "above_valence_edge_in_r2scan_ev": 0.59}, {"charges": "+1/0", "above_valence_edge_in_hse06_ev": null, "below_conduction_edge_in_hse06_ev": null, "notes_on_hse06": ["Here there is no value, as a carrier is spread over the cell at charge 0."]}, {"charges": "0/−1", "above_valence_edge_in_hse06_ev": null, "below_conduction_edge_in_hse06_ev": null, "notes_on_hse06": ["Here there is no value, as a carrier is spread over the cell at charge 0 and −1."]}], "vertical_levels": [{"from_charge": "+3", "to_charge": "+2", "above_valence_edge_in_hse06_ev": 2.31, "below_conduction_edge_in_hse06_ev": -0.13, "notes_on_hse06": ["Here it lies within the conduction band."]}, {"from_charge": "+2", "to_charge": "+3", "above_valence_edge_in_hse06_ev": -0.31, "below_conduction_edge_in_hse06_ev": 2.49, "notes_on_hse06": ["Here it lies within the valence band."]}, {"from_charge": "+2", "to_charge": "+1", "above_valence_edge_in_hse06_ev": 2.61, "below_conduction_edge_in_hse06_ev": -0.44, "notes_on_hse06": ["Here it lies within the conduction band."]}, {"from_charge": "+1", "to_charge": "+2", "above_valence_edge_in_hse06_ev": -0.15, "below_conduction_edge_in_hse06_ev": 2.33, "notes_on_hse06": ["Here it lies within the valence band."]}], "u_by_charge_in_hse06_ev": {"+2": 0.2}, "states_in_hse06": [{"charge": "+3", "unpaired_electrons": 0, "carriers": "on or beside the defect", "lowest_of_the_charges_tried_at_fermi_levels": "below 1.08 eV", "formation_energy_in_r2scan_ev": -0.45, "correction_included_in_hse06_ev": 1.66, "bonds_of_the_added_Ag": "O at 1.94, O at 1.96, O at 1.98, O at 1.98, O at 2.50, Sn at 3.00 Å", "other_minima": [{"uncorrected_energy_over_this_in_hse06_ev": 0.24, "unpaired_electrons": 0}, {"uncorrected_energy_over_this_in_hse06_ev": 0.41, "unpaired_electrons": 2, "carriers": "some trapped elsewhere in the film"}], "unpaired_electrons_tried_in_either_method": [0, 2], "starts": {"HSE06": 3, "r²SCAN": 31}, "largest_force_ev_per_angstrom": 0.022, "relaxed_positions_of_atoms_that_moved_over_0.15_angstrom": {"O2": [9.45, 9.69, 10.0], "O3": [2.0, 9.81, 6.4], "O5": [6.12, 1.35, 11.1], "O6": [7.41, 0.13, 1.4], "O7": [3.28, 0.9, 1.21], "O12": [8.19, 8.52, 0.3], "O13": [8.77, 10.14, 6.9], "O16": [9.0, 7.5, 7.27], "O19": [6.24, 6.58, 7.74], "O20": [7.36, 1.79, 6.6], "O21": [7.62, 7.41, 5.26], "O22": [5.52, 6.63, 10.56], "O23": [8.52, 1.02, 9.82], "O25": [8.54, 5.46, 3.86], "O27": [2.39, 2.66, 3.33], "O28": [2.31, 8.5, 4.18], "O29": [7.79, 2.64, 4.18], "O30": [2.58, 10.81, 8.97], "O32": [5.06, 9.41, 10.02], "O33": [7.87, 0.15, 3.83], "O36": [3.0, 7.13, 6.7], "O37": [10.0, 8.31, 2.55], "O38": [4.48, 3.83, 1.79], "O40": [3.21, 6.05, 1.37], "O41": [6.1, 6.2, 1.9], "O42": [7.33, 8.65, 8.88], "O43": [4.99, 2.16, 5.4], "O44": [2.61, 4.2, 6.41], "O46": [1.39, 10.25, 0.34], "O47": [0.48, 8.51, 8.26], "O49": [5.19, 0.7, 3.22], "O54": [6.28, 0.06, 8.58], "O56": [5.76, 4.96, 4.56], "O58": [2.15, 2.68, 8.61], "O59": [0.36, 1.63, 0.0], "O61": [7.62, 3.25, 1.77], "O62": [6.53, 9.89, 5.32], "O63": [7.08, 8.52, 2.75], "O64": [0.78, 5.61, 7.61], "O65": [4.11, 1.14, 7.75], "O67": [4.11, -0.37, 5.34], "O68": [7.88, 3.13, 8.76], "O70": [6.64, 4.96, -0.35], "Sn72": [7.33, -0.49, 10.36], "Sn77": [6.67, 6.5, 3.78], "Sn78": [5.64, 9.69, 3.42], "Sn80": [3.32, 9.77, 0.3], "Sn81": [9.36, 4.27, 2.41], "Sn82": [7.81, 2.69, 10.7], "Sn84": [4.09, 2.46, 0.41], "Sn87": [8.61, 9.62, 1.92], "Sn88": [0.73, 3.39, 6.72], "Sn89": [1.19, 1.35, 1.87], "Sn92": [2.05, 0.76, 7.7], "Sn93": [4.81, 5.39, 0.43], "Sn99": [8.96, 1.5, 7.89], "Sn100": [6.87, 1.62, 2.66], "Sn102": [5.75, 0.69, 6.62], "Sn104": [7.22, 8.63, 6.84], "Sn105": [9.49, 1.23, 4.42], "Ag106": [4.45, -0.14, 9.19]}}, {"charge": "+2", "unpaired_electrons": 1, "carriers": "on or beside the defect", "lowest_of_the_charges_tried_at_fermi_levels": "above 1.08 eV and below 1.28 eV", "formation_energy_in_r2scan_ev": 0.01, "correction_included_in_hse06_ev": 0.96, "bonds_of_the_added_Ag": "O at 2.05, O at 2.10, O at 2.17, O at 2.25, O at 2.43, O at 2.56 Å", "atoms_with_most_spin": [{"atom": "Ag106", "spin": 0.47}, {"atom": "O54", "spin": 0.17, "from_the_added_atom_angstrom": 2.1, "bonds": "Sn at 2.00, Ag at 2.05, Sn at 2.15 Å"}, {"atom": "O65", "spin": 0.13, "from_the_added_atom_angstrom": 2.2, "bonds": "Sn at 2.12, Ag at 2.17, Sn at 2.18, Sn at 2.21 Å"}, {"atom": "O30", "spin": 0.11, "from_the_added_atom_angstrom": 2.1, "bonds": "Sn at 2.06, Sn at 2.06, Ag at 2.10 Å"}], "other_minima": [{"uncorrected_energy_over_this_in_hse06_ev": 0.07, "unpaired_electrons": 1}], "unpaired_electrons_tried_in_either_method": [1], "starts": {"HSE06": 2, "r²SCAN": 34}, "largest_force_ev_per_angstrom": 0.028, "relaxed_positions_of_atoms_that_moved_over_0.15_angstrom": {"O1": [8.58, 5.73, 9.52], "O2": [9.11, 10.2, 11.03], "O3": [2.16, 9.38, 6.83], "O4": [3.54, 5.51, 8.95], "O5": [6.4, 0.86, 10.72], "O6": [6.45, -0.26, 1.74], "O9": [4.28, 3.18, 10.2], "O11": [1.94, 1.57, 6.15], "O13": [8.91, 10.26, 6.52], "O15": [10.07, 2.63, 2.92], "O18": [10.36, 3.11, 8.06], "O19": [6.43, 6.53, 8.13], "O20": [7.39, 1.86, 6.06], "O23": [8.94, 0.86, 9.58], "O27": [2.02, 3.04, 4.19], "O29": [7.81, 3.25, 3.97], "O30": [2.92, 10.92, 9.12], "O31": [10.22, 0.09, 2.98], "O33": [7.79, 0.05, 3.74], "O35": [8.04, 4.79, 6.49], "O36": [3.4, 6.98, 6.63], "O37": [9.98, 8.39, 2.56], "O38": [4.7, 3.39, 1.92], "O39": [2.05, 2.92, 1.54], "O40": [3.31, 5.72, 1.65], "O42": [7.79, 8.9, 8.66], "O44": [2.4, 4.21, 6.77], "O46": [1.37, 10.58, 0.23], "O47": [0.0, 8.89, 8.59], "O48": [0.31, 5.11, 2.4], "O49": [4.89, 0.76, 3.47], "O50": [10.93, 10.25, 4.94], "O51": [9.46, 3.26, 11.16], "O52": [2.56, 5.95, 4.1], "O54": [6.57, 0.1, 7.95], "O55": [0.34, 0.34, 8.15], "O56": [5.67, 5.29, 4.61], "O57": [9.92, 1.95, 5.86], "O59": [0.59, 1.94, -0.08], "O61": [7.46, 2.83, 1.57], "O62": [6.25, 10.0, 4.99], "O64": [0.76, 6.24, 7.84], "O65": [4.15, 1.59, 7.84], "O66": [10.83, 4.94, 5.55], "O68": [7.79, 2.82, 8.56], "O69": [4.16, 9.05, 1.74], "O70": [6.67, 4.7, -0.47], "Sn72": [7.09, -1.08, 10.78], "Sn75": [2.15, 4.46, 2.84], "Sn76": [10.98, 3.3, 9.93], "Sn78": [5.76, 9.76, 3.0], "Sn80": [3.33, 9.94, 0.1], "Sn81": [8.92, 4.25, 2.4], "Sn82": [7.81, 2.32, 10.5], "Sn83": [1.75, 6.36, 9.48], "Sn84": [2.89, 2.3, -0.18], "Sn86": [6.5, 3.78, 5.45], "Sn87": [8.68, 9.71, 1.84], "Sn88": [0.75, 3.14, 6.21], "Sn89": [0.81, 1.33, 2.01], "Sn92": [2.3, 0.45, 7.71], "Sn93": [4.94, 4.97, 0.69], "Sn95": [0.92, 9.46, 3.21], "Sn97": [-0.03, 10.58, 9.58], "Sn98": [3.77, 3.64, 8.17], "Sn99": [8.93, 1.38, 7.59], "Sn101": [1.76, 6.08, 6.04], "Sn102": [5.63, 0.88, 6.36], "Sn103": [9.32, 7.54, 9.14], "Sn104": [7.25, 9.06, 6.67], "Sn105": [8.86, 1.57, 4.25], "Ag106": [4.85, -0.05, 9.07]}}, {"charge": "+1", "unpaired_electrons": 0, "carriers": "on or beside the defect", "lowest_of_the_charges_tried_at_fermi_levels": "above 1.28 eV", "formation_energy_in_r2scan_ev": 0.6, "correction_included_in_hse06_ev": 0.38, "bonds_of_the_added_Ag": "O at 2.14, O at 2.24, O at 2.30, O at 2.34 Å", "other_minima": [{"uncorrected_energy_over_this_in_hse06_ev": 0.06, "unpaired_electrons": 0}], "unpaired_electrons_tried_in_either_method": [0, 2], "starts": {"HSE06": 2, "r²SCAN": 18}, "largest_force_ev_per_angstrom": 0.023, "relaxed_positions_of_atoms_that_moved_over_0.15_angstrom": {"O3": [2.04, 9.86, 6.54], "O6": [7.25, 0.22, 1.26], "O7": [3.41, 0.9, 1.3], "O18": [10.2, 3.07, 8.5], "O20": [7.3, 1.83, 6.51], "O25": [8.56, 5.5, 3.89], "O27": [2.31, 2.65, 3.31], "O28": [2.33, 8.54, 4.16], "O29": [7.81, 2.66, 4.15], "O30": [2.65, 11.41, 9.18], "O32": [5.24, 9.2, 10.1], "O33": [8.02, 0.13, 3.62], "O36": [2.89, 7.19, 6.66], "O38": [4.37, 3.63, 1.62], "O39": [1.96, 3.18, 0.76], "O43": [4.99, 2.26, 5.2], "O44": [2.57, 4.2, 6.33], "O46": [1.53, 10.29, 0.26], "O49": [5.22, 0.58, 3.26], "O58": [1.95, 2.88, 8.52], "O61": [7.5, 3.16, 1.73], "O62": [6.55, 10.03, 5.19], "O64": [0.75, 5.63, 7.61], "O65": [4.08, 1.67, 7.66], "O67": [4.06, -0.26, 5.53], "O68": [7.73, 2.98, 8.74], "Sn78": [5.75, 9.61, 3.37], "Sn81": [9.3, 4.27, 2.42], "Sn84": [3.82, 2.34, 0.04], "Sn88": [0.66, 3.42, 6.78], "Sn89": [1.25, 1.35, 1.88], "Sn92": [2.14, 0.89, 7.74], "Sn93": [4.85, 5.22, 0.47], "Sn100": [6.83, 1.58, 2.73], "Sn105": [9.53, 1.24, 4.41], "Ag106": [4.12, -0.69, 8.85]}}, {"charge": "0", "unpaired_electrons": 1, "carriers": "some spread over the cell", "bonds_of_the_added_Ag": "O at 2.15, O at 2.25, O at 2.29, O at 2.34 Å", "atoms_with_most_spin": [{"atom": "Sn100", "spin": 0.04, "from_the_added_atom_angstrom": 5.8, "bonds": "O at 1.98, O at 2.00, O at 2.04, O at 2.06, O at 2.09 Å"}], "other_minima": [{"uncorrected_energy_over_this_in_hse06_ev": 0.08, "unpaired_electrons": 1}], "unpaired_electrons_tried_in_either_method": [1], "starts": {"HSE06": 3, "r²SCAN": 23}, "largest_force_ev_per_angstrom": 0.027, "relaxed_positions_of_atoms_that_moved_over_0.15_angstrom": {"O3": [2.04, 9.85, 6.54], "O6": [7.23, 0.23, 1.26], "O7": [3.41, 0.9, 1.29], "O18": [10.2, 3.07, 8.49], "O20": [7.31, 1.82, 6.51], "O27": [2.31, 2.65, 3.31], "O28": [2.33, 8.54, 4.16], "O29": [7.81, 2.67, 4.14], "O30": [2.63, 11.4, 9.18], "O32": [5.23, 9.2, 10.1], "O33": [7.99, 0.13, 3.62], "O36": [2.88, 7.2, 6.66], "O38": [4.37, 3.63, 1.62], "O39": [1.96, 3.19, 0.75], "O43": [5.01, 2.26, 5.21], "O44": [2.58, 4.21, 6.32], "O46": [1.52, 10.29, 0.26], "O49": [5.18, 0.58, 3.27], "O58": [1.95, 2.88, 8.51], "O61": [7.5, 3.17, 1.72], "O62": [6.54, 10.03, 5.19], "O64": [0.75, 5.64, 7.6], "O65": [4.08, 1.68, 7.67], "O67": [4.05, -0.25, 5.55], "O68": [7.73, 2.97, 8.73], "Sn78": [5.76, 9.62, 3.36], "Sn80": [3.45, 9.8, 0.29], "Sn81": [9.3, 4.27, 2.41], "Sn84": [3.81, 2.33, 0.04], "Sn88": [0.66, 3.42, 6.77], "Sn89": [1.23, 1.35, 1.88], "Sn92": [2.14, 0.89, 7.74], "Sn93": [4.85, 5.22, 0.46], "Sn100": [6.79, 1.6, 2.73], "Sn105": [9.51, 1.24, 4.4], "Ag106": [4.11, -0.69, 8.85]}}, {"charge": "−1", "unpaired_electrons": 0, "carriers": "some spread over the cell", "bonds_of_the_added_Ag": "O at 2.15, O at 2.26, O at 2.29, O at 2.34 Å", "unpaired_electrons_tried_in_either_method": [0], "starts": {"HSE06": 2, "r²SCAN": 24}, "largest_force_ev_per_angstrom": 0.033, "relaxed_positions_of_atoms_that_moved_over_0.15_angstrom": {"O3": [2.03, 9.85, 6.54], "O6": [7.22, 0.23, 1.26], "O7": [3.4, 0.9, 1.29], "O18": [10.2, 3.08, 8.49], "O20": [7.32, 1.81, 6.5], "O24": [5.09, 8.51, 7.11], "O27": [2.31, 2.65, 3.31], "O28": [2.33, 8.54, 4.16], "O29": [7.81, 2.67, 4.14], "O30": [2.61, 11.4, 9.17], "O32": [5.23, 9.2, 10.11], "O33": [7.95, 0.13, 3.62], "O36": [2.87, 7.2, 6.67], "O38": [4.37, 3.62, 1.62], "O39": [1.96, 3.19, 0.74], "O43": [5.02, 2.26, 5.21], "O44": [2.58, 4.21, 6.32], "O46": [1.51, 10.29, 0.27], "O49": [5.15, 0.58, 3.29], "O58": [1.95, 2.88, 8.51], "O61": [7.5, 3.17, 1.72], "O62": [6.54, 10.02, 5.19], "O64": [0.74, 5.63, 7.59], "O65": [4.09, 1.68, 7.68], "O67": [4.04, -0.25, 5.58], "O68": [7.73, 2.97, 8.73], "Sn78": [5.78, 9.61, 3.36], "Sn80": [3.44, 9.8, 0.29], "Sn81": [9.29, 4.27, 2.41], "Sn84": [3.81, 2.33, 0.03], "Sn88": [0.66, 3.41, 6.76], "Sn89": [1.21, 1.36, 1.89], "Sn92": [2.15, 0.89, 7.73], "Sn93": [4.85, 5.22, 0.46], "Sn100": [6.76, 1.61, 2.73], "Sn105": [9.48, 1.24, 4.4], "Ag106": [4.1, -0.7, 8.86]}}]}